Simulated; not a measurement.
{"formula": "Ag2CuAsO4", "space_group": "P1", "property": "point defect", "of": {"defect": "N on O's site", "site": ["O", "1a", 0.0924, 0.2628, 0.2618]}, "method": {"name": "DD-RSH-CAM supercell at one k-point, with the atoms held where r²SCAN left them after a search in PBEsol, and corrected for its size", "program": "VASP 6.6.1, with our DFT code for the band gap and the permittivities, and pydefect 0.10.1 for the correction", "known_error": "Four deep acceptors' levels were 0.4 to 1.2 eV deeper than measured."}, "notes": ["Only the nearest neighbours are listed, so longer bonds may be left out.", "The remaining notes are on the crystal's structure and ground state.", "r²SCAN binds monovalent Cu in oxides too weakly against divalent Cu and the metal, by about 0.1 eV for each Cu atom in our test against measurement. So it makes Cu₂O unstable against CuO and Cu, though the real one is stable.", "r²SCAN puts Cu's and Ag's filled d levels too high, so such a compound's gap is typically 0.8 to 1.5 eV too narrow, and can close."], "caution": "Some of these results are doubtful; see the notes after them.", "values": {"host_band_gap_eV": 1.64, "stable_charges": [0, -1], "further_charges_may_be_stable": true, "transition_levels": [{"charges": "0/-1", "above_valence_band_eV": null, "below_conduction_band_eV": null}]}, "structure": {"cell": {"a": 4.998, "b": 5.058, "c": 5.294, "alpha": 63.7, "beta": 64.95, "gamma": 85.22}, "sites": [["Ag", "1a", 0, 0, 0], ["Ag", "1a", 0.1661, 0.7502, 0.5344], ["Cu", "1a", 0.3814, 0.6061, 0.9755], ["As", "1a", 0.7407, 0.3126, 0.4837], ["O", "1a", 0.0924, 0.2628, 0.2618], ["O", "1a", 0.5272, 0.9908, 0.6308], ["O", "1a", 0.6147, 0.5976, 0.2576], ["O", "1a", 0.753, 0.3794, 0.7667]], "relaxed_in": "r²SCAN", "starting_structure": "a calculated one from the Alexandria database"}, "ground_state": {"method": "r²SCAN", "program": "our DFT code", "energy_above_hull_meV_per_atom": 71, "magnetic_order": "none"}, "notes_on_the_results": {"notes": ["Charges from +1 to −1 were calculated, in a supercell of 64 atoms whose images lie 10.1 Å apart. There, at one mean-value k-point, away from Γ, VASP relaxed ten defect structures with PBEsol, and then, with r²SCAN, the best at each charge that the defect held. A relaxation stops, often at its first step in the second functional, once it is predicted to gain under 4 meV more in the first or 8 meV in the second, and that gain is counted. One that runs out of steps may have up to 50 meV left. The size correction (after Kumagai and Oba) uses a static permittivity of 10.7 to 12.7 by axis. Of three sites it is on the one that is lowest at a charge of −1, by 0.12 and 0.29 eV in PBEsol. Its other charges were started only there, and on another site its levels may differ. Of the four sites that O has, only three were calculated.", "VASP then ran DD-RSH-CAM on two of the defect's structures and on the perfect cell, with the atoms held. Those are the states that were stable in r²SCAN or might become so, and the hybrid hasn't tested any other charge. The valence-band top is the perfect cell's highest level, moved by r²SCAN's step from its k-point to the true top, and the gap of 1.6 eV is DD-RSH-CAM's by our DFT code. DD-RSH-CAM's share of exact exchange falls from 100% at short range to 16% at long range, which is the inverse of the crystal's electronic permittivity, and is half way between at 0.4 Å. In our tests DD-RSH-CAM gives Cu₂O its measured gap, but makes those of CuCl, CuBr and CuI 0.5 to 0.8 eV too wide.", "As the Fermi level rises through the gap, the defect's charge goes from 0 to −1. (0/−1) isn't settled: at a charge of 0, no state was found that holds its hole, but with a calculated band mass of 2.9 free-electron masses that would be bound too tightly for a hydrogen-like model. It isn't known whether the defect can turn positive.", "Counting from the valence-band top, the study from r²SCAN's energies, in HSE06's gap of 1.1 eV, has (0/−1) at 0.28 eV. That puts (0/−1) 0.82 eV below HSE06's conduction-band bottom.", "At a charge of −1, it has 1 As at 1.76 Å, 1 Cu at 1.86 Å and 2 Ag at 2.23 to 2.28 Å, where O had 1 As at 1.72 Å and 1 Cu at 1.91 Å.", "In DD-RSH-CAM some of the charge is in a band at a charge of 0, so that state is left out.", "At a charge of −1, DD-RSH-CAM leaves a force of 1.1 eV/Å, net of any in the perfect cell, on an atom, so that state might gain up to some tenths of an eV by relaxing.", "These further numbers aren't settled. A state at a charge of 0 isn't counted, since some of the charge is in a band. If it is counted, then by DD-RSH-CAM's own states, at 0 and −1, (0/−1) lies 1.26 eV inside the conduction band, and the charge is 0 throughout the gap. The energy of so spread an electron depends on the cell. At its one k-point, the perfect crystal's lowest empty level lies 0.62 eV above the conduction-band bottom, and the electron gains up to 0.30 eV by exchange with itself."]}, "run_times": {"this_property": ["Our DFT code, r²SCAN DFPT permittivity and Born charges with their ground state (8 atoms, 216 k-points, further k-points of its own for the field's response): 5.1 min on 4 vCPUs (Intel Xeon 6975P-C).", "Our DFT code, RPA@r²SCAN dielectric matrix at one q-point with its ground state (8 atoms, 8 k-points, 968 empty bands, 150 eV screening cutoff): 22 s on 16 vCPUs (AMD EPYC).", "Our DFT code, DD-RSH-CAM single point (8 atoms, 150 k-points): 1.9 min on 16 vCPUs (AMD EPYC).", "Our DFT code, DD-RSH-CAM's screened stand-in single point with band energies (8 atoms, 150 k-points, bands at 2 k-points): 3.5 min on 16 vCPUs (AMD EPYC).", "Our DFT code, r²SCAN single point (8 atoms, 100 k-points): 7 s on 4 vCPUs (Intel Xeon 6975P-C).", "Our DFT code, HSE06 single point with band energies (8 atoms, 150 k-points, bands at 2 k-points): 2.1 min on 16 vCPUs (AMD EPYC).", "Our DFT code, r²SCAN single point with band energies (8 atoms, 180 k-points, bands at 4 k-points): 24 s on 4 vCPUs (Intel Xeon 6975P-C).", "Our DFT code, r²SCAN DFPT Γ-point phonons, permittivity and Born charges with their ground state (8 atoms, 216 k-points, further k-points of its own for the field's response): 1.9 min on 16 vCPUs (AMD EPYC).", "pydefect, finite-size charge corrections, 10 runs: 2 to 4 s each on 4 vCPUs, summing to 24 s.", "Its runs, timed or not, include those on the perfect crystal, and the semilocal search for the defect's structures."]}}